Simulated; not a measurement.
{"reaction": "S(NMe2)2 → S(NMe2) + NMe2", "what": "Loss of NMe2 from bis(dimethylamido)sulfur as a radical, in the gas", "ligands": {"NMe2": "dimethylamido"}, "about": "Each species is calculated as one uncharged molecule in vacuum, in its lowest form found, whatever its form in a real solid, liquid or vapour. Molecules are chosen to fill series, and some have never been made.", "series": ["Loss of NMe2 from M(NMe2)2 as a radical, in the gas", "Loss of X from SX2 as a radical, in the gas"], "method": {"program": "The DFT code, in Gaussian basis sets, with all electrons and scalar relativity (X2C).", "structures": "Shapes, conformers and spins were searched with the learned potential OrbMol-v2. The lowest few of each spin were then relaxed in PBE0-D3(BJ), which also gave the harmonic vibrations. That used x2c-TZVPPall on C and H, and the energies' basis on other atoms.", "energies": "Single points on those structures, each with a search for lower electronic states, in x2c-TZVPPall (quadruple zeta from K on) with added diffuse functions, and with no counterpoise correction. Open shells are unrestricted, and so is a singlet where that lowers it. Each species has the spin that is lowest in ωB97M-V, which is the main method. ωB97M(2) is a double hybrid.", "CCSD(T)": "On restricted Hartree–Fock orbitals, in x2c-TZVPPall, plus MP2's change on going to x2c-QZVPPall with added diffuse functions. Hf to Hg instead have cc-pwCVTZ-PP and cc-pwCVQZ-PP, with core potentials. The valence is correlated, with any shells just under it, and the rest is frozen. It isn't extrapolated to a complete basis.", "thermal_terms": "An ideal gas at 1 bar, of rigid rotors with PBE0-D3(BJ)'s unscaled harmonic vibrations. The entropy of modes under about 100 cm⁻¹ is damped by Grimme's formula. Only one conformer counts, so entropies and free energies of floppy molecules are rough. All the methods share these terms, and the spin–orbit shift.", "charges_and_bond_orders": "Intrinsic charges and spin populations come from the DFT code's own form of intrinsic atomic orbitals, and bond orders are Wiberg–Mayer indices in similar orbitals.", "spin_orbit_coupling": "Only degenerate radicals' first-order lowering is counted, from their PBE0 orbitals, or for a free atom from the DFT code's built-in PBE atom."}, "check_against_measurements": "This reaction counts as unchecked, as the check had too few cases like it. On 36 measured main-group bond enthalpies (nearly all to H, halogens or alkyls, and none of them to Ga or In), ωB97M-V is off by a mean of 10 kJ/mol (3.1%), and passes the marks that were set beforehand.", "check_of_the_search": "Of 139 random reactions that were searched again, with 2.5 times the effort and other random starts, 0 of 263 species and 2 of 32 saddles came out over 4 kJ/mol lower. The largest fall in a barrier was 41 kJ/mol (13%). The reaction enthalpies moved by a mean of 0.1 kJ/mol (0.04%). That leaves out 1 whose repeat hadn't ended.", "products_less_reactants": {"enthalpy_at_298_K_kJ_per_mol": {"ωB97M-V": 205.3, "PBE0-D3(BJ)": 195.1, "r²SCAN-D4": 177.4, "ωB97M(2)": 212.0, "CCSD(T)": 207.5}, "agreement": "The 5 values agree on its sign. They span 35 kJ/mol, or 17% of ωB97M-V's.", "its_parts_kJ_per_mol": {"ωB97M-V electronic energy": 218.2, "spin–orbit shift": 0.0, "PBE0-D3(BJ) zero-point energy": -17.1, "heating to 298 K": 4.2}, "PBE0-D3(BJ)_entropy_at_298_K_J_per_mol_K": 205, "ωB97M-V_Gibbs_energy_at_1_bar_kJ_per_mol": {"298 K": 144, "500 K": 104, "700 K": 64}, "D3(BJ)_dispersion's_part_of_PBE0's_value_kJ_per_mol": 15.2}, "the_broken_bond_in_PBE0-D3(BJ)": {"ligand": "NMe2", "distances_Å": {"S–N": 1.671}, "bond_order": 0.96, "relaxed_force_constant_N_per_m": 341, "ligand's_intrinsic_charge_e": -0.2, "ligand's_Bader_charge_e": -0.46, "electronic_energy_to_part_the_unrelaxed_fragments_kJ_per_mol": 216, "their_relaxation_afterwards_kJ_per_mol": {"the rest": -6, "the ligand": -3}}, "ceilings_on_the_rate": {"method": "A rough ceiling, as no path was searched: the equilibrium constant, times the rate at which the two products would rejoin if every collision of hard spheres 5 Å across did so, and at most kT/h. A barrier to rejoining, a change of spin or the need to line up makes the real rate lower, perhaps by powers of ten. It's the forward rate alone, in the high-pressure limit, so a small molecule at a reactor's pressure can be far slower, and a surface far faster. The rates aren't checked against measurements, and an error of 10 kJ/mol changes one 8-fold at 300 °C. The methods share their entropies, whose error can be tenfold too, and isn't in the spread.", "200 °C": {"log10_of_the_rate_per_s": {"ωB97M-V": -2.2, "PBE0-D3(BJ)": -1.1, "r²SCAN-D4": 0.9, "ωB97M(2)": -2.9, "CCSD(T)": -2.4}, "spread_across_methods_in_powers_of_ten": 3.8, "in_ωB97M-V": {"set_by": "the products' parting", "ΔH_kJ_per_mol": 204, "log10_of_the_prefactor_of_exp(−ΔH/RT)_per_s": 20.4}}, "300 °C": {"log10_of_the_rate_per_s": {"ωB97M-V": 1.7, "PBE0-D3(BJ)": 2.6, "r²SCAN-D4": 4.2, "ωB97M(2)": 1.1, "CCSD(T)": 1.5}, "spread_across_methods_in_powers_of_ten": 3.1, "in_ωB97M-V": {"set_by": "the products' parting", "ΔH_kJ_per_mol": 203, "log10_of_the_prefactor_of_exp(−ΔH/RT)_per_s": 20.2}}, "400 °C": {"log10_of_the_rate_per_s": {"ωB97M-V": 4.4, "PBE0-D3(BJ)": 5.2, "r²SCAN-D4": 6.5, "ωB97M(2)": 3.9, "CCSD(T)": 4.2}, "spread_across_methods_in_powers_of_ten": 2.7, "in_ωB97M-V": {"set_by": "the products' parting", "ΔH_kJ_per_mol": 202, "log10_of_the_prefactor_of_exp(−ΔH/RT)_per_s": 20.1}}}, "species": [{"species": "S(NMe2)2", "name": "bis(dimethylamido)sulfur", "formula": "C4H12N2S", "spin": "singlet", "starts_relaxed": {"by the learned potential": 32, "by DFT, until clearly higher": 1}, "in_PBE0-D3(BJ)": {"bonds_to_the_centre": [{"ligand": "NMe2", "count": 2, "distances_Å": {"S–N": 1.671}, "bond_order": 0.96, "relaxed_force_constant_N_per_m": 341, "ligand's_intrinsic_charge_e": -0.2}], "angles_degrees": {"N–S–N": [112]}, "centre's_charge_e": {"intrinsic": 0.41, "Bader": 0.92}, "dipole_moment_D": 2.26, "highest_filled_level_eV": -6.25, "orbital_gap_eV": 5.97, "zero_point_energy_kJ_per_mol": 436.0, "entropy_at_298_K_J_per_mol_K": 389, "strongest_harmonic_infrared_bands_[cm⁻¹,km/mol]": [[671, 83], [985, 121], [2986, 83], [2992, 169], [3058, 187]], "atoms_Å": "S 0.000 0.000 0.000; C 0.205 2.298 -1.382; N -0.421 1.591 -0.288; C -1.768 2.027 0.003; H -0.326 2.159 -2.335; H 0.224 3.371 -1.165; H 1.229 1.949 -1.500; H -1.768 3.097 0.234; H -2.145 1.484 0.869; H -2.456 1.866 -0.839; C -0.091 -1.073 -2.465; N -0.652 -1.040 -1.133; C -2.064 -1.345 -1.080; H -0.544 -0.327 -3.134; H 0.980 -0.886 -2.411; H -0.252 -2.060 -2.909; H -2.393 -1.351 -0.042; H -2.244 -2.335 -1.510; H -2.675 -0.621 -1.638"}}, {"species": "S(NMe2)", "name": "(dimethylamido)sulfur", "formula": "C2H6NS", "spin": "doublet", "⟨S²⟩_in_ωB97M-V": 0.754, "starts_relaxed": {"by the learned potential": 16, "by DFT, until clearly higher": 1}, "in_PBE0-D3(BJ)": {"bonds_to_the_centre": [{"ligand": "NMe2", "count": 1, "distances_Å": {"S–N": 1.632}, "bond_order": 1.34, "relaxed_force_constant_N_per_m": 541, "ligand's_intrinsic_charge_e": 0.05}], "centre's_charge_e": {"intrinsic": -0.05, "Bader": 0.31}, "centre's_intrinsic_spin_population": 0.61, "dipole_moment_D": 3.12, "highest_filled_level_eV": -5.75, "orbital_gap_eV": 3.49, "zero_point_energy_kJ_per_mol": 216.2, "entropy_at_298_K_J_per_mol_K": 314, "strongest_harmonic_infrared_bands_[cm⁻¹,km/mol]": [[1043, 24], [1248, 18], [1480, 31], [3020, 100], [3070, 51]], "atoms_Å": "S 0.000 0.000 0.000; C -0.124 1.634 -2.141; N 0.477 0.499 -1.479; C 1.554 -0.139 -2.198; H -0.928 2.024 -1.525; H -0.523 1.336 -3.116; H 0.622 2.420 -2.304; H 2.374 0.569 -2.365; H 1.204 -0.488 -3.175; H 1.919 -0.983 -1.622"}}, {"species": "NMe2", "name": "dimethylaminyl radical", "formula": "C2H6N", "smiles": "C[N]C", "spin": "doublet", "⟨S²⟩_in_ωB97M-V": 0.754}], "run_times": ["search over shapes, conformers and spins, with the learned potential OrbMol-v2, 3 runs (9 to 19 atoms): 11 to 57 s each on 4 vCPUs (AMD EPYC).", "PBE0-D3(BJ) relaxations and vibrations, in the DFT code (19 atoms): 67 s on 8 vCPUs (AMD EPYC).", "single points in four functionals, with PBE0's charges and bond orders, in the DFT code (19 atoms): 86 s on 8 vCPUs (AMD EPYC).", "PBE0-D3(BJ) relaxations and vibrations, in the DFT code, 2 runs (9 to 10 atoms): 16 to 64 s each on 4 vCPUs (AMD EPYC).", "single points in four functionals, with PBE0's charges and bond orders, in the DFT code, 2 runs (9 to 10 atoms): 31 to 67 s each on 4 vCPUs (AMD EPYC).", "CCSD(T) in a triple-zeta basis, and MP2 in a quadruple-zeta one, in the DFT code (19 atoms): 203 s on 16 vCPUs (AMD EPYC).", "CCSD(T) in a triple-zeta basis, and MP2 in a quadruple-zeta one, in the DFT code, 2 runs (9 to 10 atoms): 28 to 100 s each on 8 vCPUs (AMD EPYC).", "PBE0-D3(BJ) single points of the two unrelaxed fragments, in the DFT code (10 atoms): 7 s on 4 vCPUs (AMD EPYC)."]}